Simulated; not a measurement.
{"formula": "CsKCu2I4", "space_group": "I222", "property": "orbital make-up of the electronic states", "method": {"name": "r²SCAN+rVV10, with Löwdin's projections of the states", "program": "our DFT code", "known_error": "In our tests on 61 crystals, our DFT code and VASP agreed within 0.05 eV on a centre and 1 point on a share nine times in ten, but another choice of orbitals often changes a share by 10 to 60% of itself, and typically moves a centre by 0.1 eV, or by 0.3 for an early metal's d and 0.7 for a metal's p."}, "notes": ["Our DFT code projects the states on free atoms' orbitals, made orthogonal by Löwdin's method, and our own script averages over energy, so counts and shares are approximate.", "A shell's centre is the mean energy of the middle 80% of its filled states, over all its element's atoms, and its marks are the means around their 10% and 90% points. Its count includes its share of the bonds, so a formally empty shell has one too.", "Energies are from the valence-band top, and states are counted down to −12 eV, or −17 for Cs 5p, K 3p and I 5p. A shell may have gaps between its marks, so its centre is a mean and needn't be a level. Weight in a distant band can pull a mark far out, and the centre too.", "The shares of the highest filled and the lowest empty state are means over any states that are degenerate with them. Those within 0.3 eV can differ, since a flatter band nearby can outweigh that state.", "The empty d shell of Cs isn't projected on, so the other atoms' shares take in part of that weight.", "These states are calculated without spin–orbit coupling, which would split Cs 5p and I 5p.", "The remaining notes are on the crystal's structure and ground state.", "r²SCAN binds monovalent Cu in halides too weakly against divalent Cu and the metal, by 0.3 to 0.5 eV for each Cu atom in our tests against measurement. So it makes the real CuCl, CuBr and CuI unstable, and halides with less Cu too stable.", "r²SCAN+rVV10 puts Cu's and Ag's filled d levels too high, so such a compound's gap is typically 1 to 2 eV too narrow, and can close."], "caution": "Some of these results are doubtful; see the notes after them.", "structure": {"cell": {"a": 8.345, "b": 8.802, "c": 8.72}, "sites": [["Cs", "2a", 0, 0, 0], ["K", "2c", 0, 0, 0.5], ["Cu", "4j", 0, 0.5, 0.1453], ["I", "8k", 0.2061, 0.3149, 0.7913]], "relaxed_in": "r²SCAN+rVV10", "starting_structure": "a calculated one from the Alexandria database"}, "values": {"filled_shells": {"Cs 5p": {"electrons_per_atom": 6.0, "centre_eV": -7.89, "lower_mark_eV": -8.0, "upper_mark_eV": -7.8}, "K 3p": {"electrons_per_atom": 6.0, "centre_eV": -13.71, "lower_mark_eV": -13.8, "upper_mark_eV": -13.7}, "Cu 3d": {"electrons_per_atom": 9.8, "centre_eV": -1.05, "lower_mark_eV": -2.4, "upper_mark_eV": -0.3}, "I 5p": {"electrons_per_atom": 5.6, "centre_eV": -2.09, "lower_mark_eV": -3.4, "upper_mark_eV": -0.6}}, "shares_within_0.3_eV_of_the_valence_band_top_percent": {"Cu 3d": 64, "I 5p": 30, "the rest": 6}, "shares_within_0.3_eV_of_the_conduction_band_bottom_percent": {"I 5p": 28, "Cu 3d": 7, "the rest": 65}, "shares_of_the_highest_filled_state_percent": {"Cu 3d": 64, "I 5p": 27, "the rest": 10}, "shares_of_the_lowest_empty_state_percent": {"I 5p": 25, "Cu 3d": 11, "the rest": 64}}, "ground_state": {"method": "r²SCAN+rVV10", "program": "our DFT code", "energy_above_hull_meV_per_atom": 95, "magnetic_order": "none"}, "notes_on_the_results": {"notes": ["The highest energy at which Cs 5p holds most of the states is −7.77 eV, and the next band begins 3.45 eV above that. The highest energy at which K 3p holds most of the states is −13.67 eV, and the next band begins 1.10 eV above that.", "The rest of the states lies in shells that aren't named, such as most elements' outer s, or in no orbital, as between the atoms. At the conduction-band bottom it is so large that the named shells are a poor description. Most metals' empty p shells aren't projected on, so their neighbours' counts and shares take in part of that weight."]}, "run_times": {"this_property": ["Our DFT code, r²SCAN+rVV10 single point with density of states (8 atoms, 4×4×4 k-mesh, 9×9×9 k-mesh for the density of states): 58 s on 16 vCPUs (Intel Xeon)."]}}